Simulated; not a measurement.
{"material": "amorphous Ti₃₀Nb₂₆Ta₂₄Hf₂₀ oxide", "nominal_atomic_percent": {"Hf": 6.15, "Nb": 8.0, "O": 69.23, "Ta": 7.38, "Ti": 9.23}, "how_its_cells_were_made": "The learned potential PET-MAD-S 1.6 cooled 6 melts of about 101 atoms (starting temperature 3000 to 4100 K) at 67 to 91 K/ps, with its pressure corrected to DFT's, to 45% of their starting temperature, and then to 300 K in a few ps. VASP, in r²SCAN+rVV10 without spin, then relaxed each glass's atoms and volume at 0 K. Springs kept the hot anions from pairing. So fast a quench leaves more disorder than a real glass has, and the composition may really crystallise or unmix.", "cell": "Number 2 of 6. One cell's values scatter about the glass's.", "atoms_in_the_cell": {"Hf": 6, "Nb": 9, "O": 70, "Ta": 7, "Ti": 9}, "structure": {"method": "A learned potential's quench, last relaxed in r²SCAN+rVV10 by our DFT code.", "cubic_cell_side_angstrom": 11.017, "positions_angstrom": {"Hf": [[0.58, 10.95, 7.53], [9.34, 8.13, 7.75], [3.32, 2.51, 7.81], [1.63, 5.62, 10.69], [7.79, 4.62, 6.82], [9.55, 10.27, 4.75]], "Nb": [[0.73, 2.12, 5.15], [3.97, 3.67, 4.18], [7.14, 5.62, 3.16], [6.08, 1.21, 5.92], [5.18, 6.16, 0.13], [3.75, 0.61, 1.95], [8.39, 2.51, 3.79], [6.71, 2.35, 9.03], [9.59, 3.81, 9.48]], "O": [[7.36, 6.76, 4.6], [4.02, 3.8, 6.11], [9.64, 3.34, 0.32], [2.72, 5.13, 3.83], [7.09, 2.56, 6.98], [8.35, 10.76, 0.03], [7.73, 4.02, 8.85], [5.03, 3.04, 8.85], [8.11, 6.54, 7.55], [9.83, 10.55, 2.7], [2.41, 8.05, 4.55], [0.67, 3.93, 5.86], [0.17, 2.57, 9.13], [8.88, 5.73, 2.25], [3.83, 7.01, 1.92], [6.09, 10.45, 5.31], [7.0, 2.44, 10.94], [7.55, 8.68, 8.88], [3.57, 5.56, 10.47], [6.45, 6.09, 9.85], [6.39, 6.65, 1.82], [0.2, 9.46, 0.66], [1.86, 7.62, 10.07], [4.31, 6.57, 5.6], [8.63, 8.26, 1.12], [8.53, 9.09, 6.11], [10.46, 0.69, 6.04], [7.16, 3.66, 2.62], [5.2, 5.13, 3.69], [2.03, 0.98, 1.25], [2.35, 2.52, 4.35], [9.59, 10.32, 8.34], [6.71, 0.47, 8.55], [2.04, 6.51, 6.77], [5.2, 8.23, 3.75], [8.02, 9.34, 3.71], [0.33, 5.18, 9.2], [6.1, 8.17, 6.7], [0.44, 8.84, 7.82], [8.82, 1.88, 9.45], [8.05, 4.15, 4.85], [5.7, 2.36, 4.56], [10.67, 6.78, 6.7], [1.67, 9.56, 2.63], [2.79, 1.76, 9.56], [3.82, 9.87, 1.33], [5.24, 8.09, 11.0], [10.95, 8.86, 4.95], [3.67, 0.03, 3.81], [10.04, 7.89, 9.78], [6.42, 9.88, 1.84], [0.87, 0.43, 3.96], [4.5, 1.18, 6.85], [1.89, 9.94, 6.23], [10.72, 1.07, 0.59], [10.24, 2.59, 3.92], [8.14, 1.48, 2.12], [5.93, 5.36, 7.24], [0.32, 6.38, 1.0], [9.76, 4.36, 7.47], [8.11, 1.04, 4.89], [2.5, 4.45, 7.97], [1.67, 1.6, 6.88], [1.53, 3.66, 0.25], [4.24, 2.61, 2.57], [9.04, 5.53, 10.35], [4.44, 7.02, 8.35], [5.37, 4.33, 0.84], [5.15, 1.12, 0.89], [1.1, 10.79, 9.48]], "Ta": [[6.67, 8.64, 5.01], [9.52, 6.62, 0.72], [3.66, 6.79, 3.79], [0.6, 8.93, 9.95], [3.95, 5.69, 7.16], [0.62, 5.18, 7.26], [1.24, 1.97, 10.58]], "Ti": [[0.48, 10.78, 1.93], [5.09, 8.64, 1.67], [8.91, 1.67, 0.38], [2.18, 10.1, 4.26], [5.92, 2.81, 1.44], [1.14, 8.13, 6.1], [8.19, 9.84, 1.8], [8.03, 10.41, 9.26], [6.36, 7.12, 8.22]]}}, "density": {"method": "The volume that VASP's r²SCAN+rVV10 gave after the learned potential's quench.", "known_error": "It was 4% from the measured density (root mean square) in 45 oxide glasses and dense films.", "g_per_cm3": 5.87}, "thermal_conductivity": {"method": "Calculated by the harmonic theory of Allen and Feldman, in r²SCAN+rVV10 without spin, by our plane-wave PAW DFT code. That relaxed the cell's atoms again at its volume, to 0.003 eV/Å, and found its force constants by perturbation theory, at 500 eV and Γ. They were interpolated to 4×4×4 wavevectors, with the long-ranged forces of the Born charges. A mode's diffusivity sums its couplings to the others by the heat flux, and we gave that sum's delta function a Gaussian's standard deviation of 1.1 meV, which is four spacings of the lower half of the modes. The modes have Bose–Einstein statistics, and the structure is frozen at every temperature. Anharmonicity, the long free paths of sound waves, any electrons' heat and a film's interfaces are left out.", "known_error": "It usually reads low, and it failed its check on films. For about 55 bulk oxide glasses at room temperature, it gave a median 0.8 of the measured value, and 0.65 to 1.1 for eight in ten. About a quarter of those were measured as diffusivities, which we multiplied by our own heat capacities. For 19 oxide and nitride films the median was 0.8 too, but that range was 0.5 to 1.6, and it predicted the changes between one laboratory's films no better than assuming none. In–Zn and In–Ga–Zn oxides read 0.45 to 0.75, and no oxide of Hf or Zr could be checked. Other temperatures are nearly unchecked, and the cold values can be much lower still, as Si₃N₄'s was at 100 K.", "at_300_k_w_per_m_k": 0.795, "along_x_y_and_z_at_300_k_w_per_m_k": [0.785, 0.834, 0.767], "by_temperature_w_per_m_k": {"100 K": 0.391, "150 K": 0.544, "200 K": 0.656, "250 K": 0.737, "300 K": 0.795, "400 K": 0.871, "500 K": 0.914, "600 K": 0.941}}, "dielectric_response": {"method": "Perturbation theory in r²SCAN+rVV10 by our DFT code, on a shifted 2×2×2 mesh, with the ions' part from the harmonic modes at Γ. One soft mode can dominate that part in a cell.", "known_error": "These weren't themselves checked against measurements. In 356 oxide cells both constants were a median 2% above those of a method in VASP, whose static constant erred by about 25% against measured oxides. That one was 1.6 to 1.8 times too high for five of nine films with much La or Zr, and only 0.4 to 0.6 of the four highest measured constants, those of Nb₂O₅, SrTa₂O₆, LaLuO₃ and a bismuth borate.", "electronic_dielectric_constant": 4.67, "static_dielectric_constant": 25.7, "mean_born_charges_e": {"Hf": 5.4, "Nb": 6.34, "O": -2.57, "Ta": 6.19, "Ti": 5.2}}, "run_times": ["r²SCAN+rVV10 relaxation, perturbation theory with a field and Allen–Feldman sums in our DFT code (101 atoms): 694 s on 16 vCPUs (AMD EPYC)."]}